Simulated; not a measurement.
{"step": "a step that breaks As101–H243 and O244–H246 and forms As101–As104, Al242–O244 and H243–H246, which the search gave in place of As–H + H₂O → As–OH + H₂", "site": "a dangling bond on As, backed by two Ga", "place": "0.7 Å into the GaAs from interface 1, the upper As-terminated (001) face of GaAs under Al₂O₃", "stack": "Al₂O₃ on As-terminated GaAs(001)", "model": "The clean cell has 242 atoms and is 11.3 × 11.3 Å in the plane. It repeats 19 Å of GaAs and 12 Å of amorphous Al₂O₃, with no vacuum. The cell is a periodic stack of 19 Å of GaAs(001), at its own r²SCAN lattice in the plane, and 12 Å of amorphous Al₂O₃, of about 3.1 g/cm³. The channel's two faces have 12 As–Al and 4 As–H bonds, and 4 As–As between their own atoms. The film has just enough oxygen to close every shell. The learned potentials NEP89 and PET-MAD melted the film and cooled it over about 110 ps, with restraints that kept the faces' chosen bonds, the layers and a small dipole, and kept it from crystallising. It was chosen from several such quenches for a clean gap and a weak field in the channel, in r²SCAN. r²SCAN made and undid 24 defects in it, to let it settle, and relaxed its atoms and its period. A real interface has many local structures, and this is only one model. Its faces' As was allowed to bond to the film's metal but not to O, which sets a large dipole. Eight As atoms there are threefold. In HSE06 the film's bands, and probably its defects' levels with them, lie 1.0 eV lower against the channel than on a cation-terminated (001) face, and the barrier for electrons is 0.4 eV in place of 1.4. Measured barriers are nearer the latter.", "method": "Plane-wave PAW DFT in our DFT code, with waves that fade out about a cutoff of 510 eV and end at 561, the one k-point (¼, ¼, ¼) and 0.01 eV of Gaussian smearing. A model of springs sketched routes for this step, with its possible partners and the sides from which they meet. PET-MAD and another learned potential followed those, and proposed 8 routes. The meta-GGA r²SCAN took a single point at each one's top, and relaxed the ends of each, with all atoms free in a fixed lattice. It ran a climbing-image nudged elastic band of five inner images on 1 of them. The screened hybrid HSE06 then relaxed that route's ends and band again. The values in the double range-separated hybrid HISS are single points on HSE06's structures. The values in r²SCAN+rVV10 and the GGA RPBE are single points on r²SCAN's structures. The periodic images of each stage's fitted dipole are removed by this study's own model of layered dielectrics. Every functional's start, top and end were solved with a search for lower electronic states. This is one step at one site of one model, and another mechanism can be lower. The energies have no vibrations, tunnelling or temperature.", "known_errors": "Against 10 measured activation energies of H₂'s reaction with dangling bonds and of the H's loss, with zero-point terms, HSE06 was 0.35 eV off on average (16% of their size). That missed our marks, but beat predicting no change between like cases. The others' mean misses were: HISS 0.36 eV (17%), r²SCAN 0.39 eV (18%). At the Si and Ge of a channel, its barriers counted from H₂ in the gas were on average 0.33 eV too low (21%), and its energies to free an H atom 0.48 eV too high (18%). Some of the measured barriers count from H₂ dissolved in the oxide, which could move that first error by 0.1 eV (6%) either way. Those are all in Si, SiGe, SiC or SiO₂, and no other material's, passivant's or step's energy was checked. In 162 cases drawn at random, a wider search from another seed found a top over 0.1 eV lower in r²SCAN for 11, by up to 1.05 eV (65% of its barrier). In 124 cases, VASP's r²SCAN barrier on the same structures differed by 0.01 eV on average (0.9%).", "notes": ["The path was begun for the named step, so a more direct one between these ends can be much lower.", "In HSE06 and r²SCAN the step between the relaxed ends differs from its name, as As101–As104 also forms and As101–O244 is parted at both ends."], "conventions": "The reaction energy is the end's less the start's. Each is this route's own local minimum, with the reactants or the products side by side, and their lowest form can lie well under it. Atoms keep their numbers in the clean stack, but for added ones and the site's own H, which follow those, and z runs across the layers. Each near atom is given in one periodic image, so a bond may cross the cell's edge. An IAO charge is an atom's charge in our DFT code's intrinsic atomic orbitals.", "bonds_in_HSE06": {"broken": ["As101–H243", "O244–H246"], "formed": ["As101–As104", "Al242–O244", "H243–H246"]}, "barrier_eV": {"HSE06": 0.41, "HISS": 0.56, "r²SCAN": 0.34, "r²SCAN+rVV10": 0.33, "RPBE": 0.14}, "reverse_barrier_eV": {"HSE06": 1.01, "HISS": 1.15, "r²SCAN": 1.0, "r²SCAN+rVV10": 0.99, "RPBE": 0.93}, "reaction_energy_eV": {"HSE06": -0.59, "HISS": -0.59, "r²SCAN": -0.66, "r²SCAN+rVV10": -0.65, "RPBE": -0.79}, "eV over the neutral passivated site alone and H₂O in the gas": {"start": {"HSE06": -0.24, "HISS": -0.42, "r²SCAN": -0.45, "r²SCAN+rVV10": -0.66, "RPBE": 0.57}, "top": {"HSE06": 0.18, "HISS": 0.14, "r²SCAN": -0.12, "r²SCAN+rVV10": -0.32, "RPBE": 0.71}, "end": {"HSE06": -0.83, "HISS": -1.01, "r²SCAN": -1.11, "r²SCAN+rVV10": -1.31, "RPBE": -0.22}}, "agreement_of_the_functionals": {"spread_of_the_barrier": "0.42 eV, or 102% of HSE06's barrier", "all_give_the_reaction_energy_one_sign": true}, "paths": {"HSE06": {"distance_along_it_angstrom": [0.0, 0.79, 1.47, 2.34, 2.72, 3.75, 3.98], "uncorrected_energy_eV": [0.0, 0.42, -0.11, -0.46, -0.52, -0.57, -0.57], "lengths_angstrom": {"As101–As104": [3.23, 2.76, 2.51, 2.5, 2.51, 2.51, 2.51], "As101–H243": [1.58, 1.91, 2.45, 2.78, 2.86, 2.7, 2.71], "As101–O244": [3.22, 3.37, 3.64, 3.62, 3.62, 3.59, 3.59], "Al242–O244": [3.03, 2.9, 2.6, 2.07, 1.97, 1.95, 1.95], "H243–H246": [1.42, 0.96, 0.76, 0.75, 0.75, 0.75, 0.75], "O244–H246": [0.99, 1.27, 1.82, 2.22, 2.34, 2.96, 3.1]}}, "r²SCAN": {"distance_along_it_angstrom": [0.0, 0.77, 1.53, 2.16, 2.82, 3.45, 4.07], "uncorrected_energy_eV": [0.0, 0.34, -0.2, -0.46, -0.59, -0.61, -0.64], "lengths_angstrom": {"As101–As104": [3.26, 2.79, 2.52, 2.52, 2.52, 2.53, 2.52], "As101–H243": [1.59, 1.9, 2.5, 2.74, 3.01, 2.89, 2.7], "As101–O244": [3.23, 3.37, 3.64, 3.61, 3.59, 3.58, 3.57], "Al242–O244": [3.03, 2.88, 2.56, 2.17, 1.97, 1.95, 1.95], "H243–H246": [1.4, 0.95, 0.76, 0.75, 0.75, 0.75, 0.75], "O244–H246": [1.0, 1.27, 1.85, 2.15, 2.36, 2.62, 3.08]}}}, "hydrogen's_vibrations_in_r²SCAN": {"moving_atoms_with_all_others_held": ["H243", "H246"], "harmonic_modes_per_cm": {"start": [501, 725, 914, 1195, 1781, 2979], "top": ["708i", 417, 919, 1186, 1296, 1763], "end": [206, 231, 318, 391, 477, 4260]}, "zero_point_energy_to_add_eV": {"barrier": {"H": -0.156, "D": -0.11}, "reverse_barrier": {"H": -0.019, "D": -0.013}, "reaction_energy": {"H": -0.137, "D": -0.097}}}, "rates": {"about": "Estimates as (kT/h) exp(−barrier/kT), with any zero-point term above, and with no entropy or tunnelling. They are for atoms that already lie as at that end, so the supply of a reactant isn't in them. A barrier under 0.15 eV has none, nor has a path with no top between its ends, or an end that is held or that lies over a dip. The isotope ratio is from the harmonic partition functions of the modes above. An error of 0.1 eV is a factor of 18 at 125 °C, and of 6 at 400 °C.", "forward at 125 °C": {"log10_per_second": {"HSE06": 9.7, "HISS": 7.8, "r²SCAN": 10.6, "r²SCAN+rVV10": 10.7}, "spread_in_decades": 2.9, "rate_over_that_with_D_for_every_moving_H": 3.9}, "forward at 400 °C": {"log10_per_second": {"HSE06": 11.2, "HISS": 10.1, "r²SCAN": 11.8, "r²SCAN+rVV10": 11.8}, "spread_in_decades": 1.7, "rate_over_that_with_D_for_every_moving_H": 2.4}, "reverse at 125 °C": {"log10_per_second": {"HSE06": 0.4, "HISS": -1.4, "r²SCAN": 0.5, "r²SCAN+rVV10": 0.6, "RPBE": 1.4}, "spread_in_decades": 2.8, "rate_over_that_with_D_for_every_moving_H": 2.4}, "reverse at 400 °C": {"log10_per_second": {"HSE06": 5.7, "HISS": 4.7, "r²SCAN": 5.8, "r²SCAN+rVV10": 5.9, "RPBE": 6.3}, "spread_in_decades": 1.6, "rate_over_that_with_D_for_every_moving_H": 2.2}}, "electrons_in_HSE06": {"gap of GaAs, eV": 1.25, "start": {"iao_charges": {"H243": -0.09, "O244": -0.65, "H245": 0.37, "H246": 0.36, "As101": -0.12}}, "top": {"iao_charges": {"H243": -0.16, "O244": -0.73, "H245": 0.36, "H246": 0.22, "As101": -0.04}}, "end": {"iao_charges": {"H243": 0.0, "O244": -0.79, "H245": 0.36, "H246": 0.02, "As101": -0.13}}}, "ends_in_HSE06": {"start": [{"atom": "H243", "bonds_angstrom": {"As101": 1.584}}, {"atom": "O244", "bonds_angstrom": {"H245": 0.981, "H246": 0.989, "Al134": 1.871}, "bond_angles_degrees": [106.8, 111.5, 117.9]}, {"atom": "H245", "bonds_angstrom": {"O244": 0.981}}, {"atom": "H246", "bonds_angstrom": {"O244": 0.989}}, {"atom": "As101", "bonds_angstrom": {"H243": 1.584, "Ga94": 2.477, "Ga93": 2.48}, "bond_angles_degrees": [81.5, 91.4, 105.1]}], "end": [{"atom": "H243", "bonds_angstrom": {"H246": 0.751}}, {"atom": "O244", "bonds_angstrom": {"H245": 0.965, "Al134": 1.823, "Al242": 1.946}, "bond_angles_degrees": [94.3, 113.7, 119.6]}, {"atom": "H245", "bonds_angstrom": {"O244": 0.965}}, {"atom": "H246", "bonds_angstrom": {"H243": 0.751}}, {"atom": "As101", "bonds_angstrom": {"As104": 2.509, "Ga93": 2.521, "Ga94": 2.537}, "bond_angles_degrees": [97.8, 101.7, 106.2]}]}, "near_atoms_in_HSE06_angstrom": {"start": {"H246": [-0.32, -0.11, 0.13], "H243": [0.82, 0.35, -0.59], "O244": [-1.16, -0.2, 0.64], "H245": [-1.77, 0.5, 0.33], "As101": [1.73, -0.94, -0.57], "Al134": [-1.05, -0.24, 2.51], "O112": [0.01, 1.25, 2.53], "O188": [-0.09, -1.84, 2.23], "Ga93": [0.2, -2.13, -2.11], "As98": [-1.88, 2.49, -0.69], "Ga90": [-2.78, 0.54, -2.1], "Al234": [1.76, 1.05, 2.9], "Al242": [-1.23, -3.1, 1.54], "Al144": [1.75, -1.95, 2.53], "As100": [-1.78, -3.07, -0.84], "Ga94": [3.14, 0.49, -2.03], "O183": [-2.84, -0.04, 2.45], "O237": [2.73, -0.46, 2.67], "Ga95": [0.03, 3.37, -2.0], "As97": [-3.68, -1.36, -0.64], "As85": [1.56, 1.93, -3.35], "O126": [2.74, 2.26, 2.18], "Al213": [3.24, 3.17, 0.63], "O155": [-2.92, -3.04, 2.21], "O139": [-2.65, 2.65, 2.88], "Al127": [-4.04, -1.45, 2.55], "As104": [4.07, -3.16, -0.81], "Al135": [-3.99, 1.23, 3.06]}, "top, those over 0.1 Å from the start": {"H246": [0.0, 0.0, 0.0], "H243": [0.8, 0.26, -0.45], "O244": [-1.06, -0.32, 0.62], "H245": [-1.77, 0.22, 0.26], "As101": [1.96, -1.26, -0.55], "As104": [3.97, -3.13, -0.82]}, "end, those over 0.1 Å from the start": {"H246": [0.68, 1.41, 0.15], "H243": [1.26, 0.99, -0.1], "O244": [-1.21, -0.95, 0.83], "H245": [-1.99, -0.63, 0.35], "As101": [2.04, -1.56, -0.58], "O188": [0.08, -1.82, 2.47], "Ga93": [0.18, -2.37, -2.08], "As98": [-1.89, 2.28, -0.58], "Ga90": [-2.77, 0.41, -2.07], "Al242": [-1.17, -2.79, 1.46], "Al144": [1.83, -1.9, 2.66], "As100": [-1.85, -3.29, -0.88], "Ga94": [3.04, 0.32, -1.96], "O183": [-2.82, 0.08, 2.45], "Ga95": [-0.06, 3.25, -1.96], "As97": [-3.75, -1.53, -0.73], "As85": [1.49, 1.8, -3.29], "O155": [-2.88, -2.9, 2.2], "O139": [-2.64, 2.75, 2.87], "Al127": [-4.0, -1.35, 2.57], "As104": [3.91, -3.21, -0.84], "Al135": [-3.97, 1.33, 3.05]}}, "run_times": ["r²SCAN relaxation in our DFT code (242 atoms): 146 s on 16 vCPUs (AMD EPYC).", "r²SCAN single point with a search for lower states in our DFT code, 4 runs (242 to 245 atoms): 100 to 276 s each on 32 vCPUs (AMD EPYC, Intel Xeon).", "sketches of the reaction's routes from a model of springs: 8 s on 2 vCPUs (AMD EPYC).", "searches for saddles and their ends with a learned potential, and not DFT (245 atoms): 42 s on one shared H100.", "r²SCAN single point in our DFT code, 8 runs (245 atoms): 68 to 165 s each on 16 vCPUs (AMD EPYC, Intel Xeon, Intel Xeon 6975P-C).", "r²SCAN relaxation of a reaction's end in our DFT code, 16 runs (245 atoms): 206 to 866 s each on 16 vCPUs (AMD EPYC, AMD EPYC 9755, Intel Xeon, Intel Xeon 6975P-C).", "search of the reaction's routes with the learned potential PET-MAD (245 atoms): 708 s on 16 vCPUs (Intel Xeon).", "r²SCAN elastic band in our DFT code (245 atoms): 954 s on 32 vCPUs (AMD EPYC).", "HSE06 relaxation in our DFT code (242 atoms): 32 s on one H200.", "HSE06 single point with a search for lower states in our DFT code (242 atoms): 48 s on one H200.", "HSE06 relaxation of a reaction's end in our DFT code, 2 runs (245 atoms): 302 to 838 s each on 32 vCPUs (AMD EPYC, Intel Xeon).", "HSE06 elastic band in our DFT code (245 atoms): 128 s on one H100.", "HSE06 single point with a search for lower states in our DFT code, 3 runs (245 atoms): 915 to 1,244 s each on 32 vCPUs (AMD EPYC, Intel Xeon).", "HISS single point with a search for lower states in our DFT code, 3 runs (245 atoms): 889 to 1,814 s each on 32 vCPUs (AMD EPYC, Intel Xeon).", "HISS single point with a search for lower states in our DFT code (242 atoms): 74 s on one H200.", "RPBE single point with a search for lower states in our DFT code, 4 runs (242 to 245 atoms): 90 to 146 s each on 32 vCPUs (AMD EPYC, Intel Xeon).", "r²SCAN+rVV10 single point with a search for lower states in our DFT code, 4 runs (242 to 245 atoms): 104 to 171 s each on 32 vCPUs (AMD EPYC, Intel Xeon).", "r²SCAN displacements of hydrogen in our DFT code, 3 runs (245 atoms): 402 to 620 s each on 16 vCPUs (AMD EPYC, Intel Xeon)."]}